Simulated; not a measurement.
{"formula": "Bi12SnO20", "space_group": "I23", "property": "core-level shift in X-ray photoemission", "of": {"line": "Bi 4f", "reference": "bismuth, in space group 166"}, "method": {"name": "r²SCAN without spin–orbit coupling, with a core electron taken out of one atom in a supercell of 33 atoms, and the valence electrons relaxed (ΔSCF). Our own script subtracts the reference crystal's result", "program": "VASP 6.6.1, with our DFT code and pydefect 0.10.1 for a charged supercell's images", "known_error": "In our tests on 16 lines of oxides with a gap, 11 shifts were 0.4 to 1.5 eV above the measured ones, by 1.1 on average, and the others, which were Ti's and those of the narrow-gap Bi₂O₂Se, were up to 0.8 below them."}, "notes": ["The hole leaves the supercell charged. The screening part includes a correction of +0.45 eV for its periodic images, with the electrons' permittivity of 5.7 that our DFT code gives in r²SCAN.", "Counted from the valence band's top, as the known error's measurements of such crystals are too, a shift tells as much of that top as of the atom's charge. Counted from the Fermi level, as most spectra are, the line would lie higher by up to that top's real distance from the conduction band. The top is r²SCAN's, whose error differs between kinds of state, so a small shift between two crystals with unlike tops may be the functional's.", "A positive shift is a higher binding energy than the reference's. The initial-state part is from the level's depth in the ground state, and the screening part is positive where the hole is screened less well than in the reference. Satellites, vibrations and surfaces are left out.", "The level's depth is from the crystal's own cell, and the screening part from two runs of the supercell with the same settings, with the hole and without. There the hole's atom is a species of its own, and the others may have softer PAW files.", "The reference was calculated at its measured structure.", "The remaining notes are on the crystal's structure and ground state.", "With spin–orbit coupling a gap in r²SCAN is usually too narrow, so it needn't be nearer the real one than the gap without."], "caution": "Some of these results are doubtful; see the notes after them.", "values": {"binding_energy_from_the_valence_band_top_eV": 157.05, "binding_energy_shift_eV": 0.05, "initial_state_part_eV": -1.14, "screening_part_eV": 1.2, "counted_from": "the valence band's top", "reference_counted_from": "the Fermi level"}, "structure": {"cell": {"a": 10.26}, "sites": [["Bi", "24f", 0.0153, 0.1767, 0.3198], ["Sn", "2a", 0, 0, 0], ["O", "8c", 0.1888, 0.1888, 0.1888], ["O", "8c", 0.3894, 0.3894, 0.3894], ["O", "24f", 0.0119, 0.3661, 0.7455]], "relaxed_in": "r²SCAN", "starting_structure": "a calculated one from the Materials Cloud three-dimensional crystals database, as copied in the data set Massive Atomic Diversity"}, "ground_state": {"method": "r²SCAN", "program": "our DFT code", "energy_above_hull_meV_per_atom": 16, "magnetic_order": "none"}, "notes_on_the_results": {"notes": ["In the supercell of the reference, bismuth, the hole raises the Fermi level by 0.3 eV, so these energies may all be too low by up to that much.", "The remaining notes are on the crystal's structure and ground state.", "The ground state's band edges weren't searched for again with spin–orbit coupling, so its gap with that may be too wide.", "Without spin–orbit coupling, a wide gap in r²SCAN of an oxide of Bi is typically within about 10% of the measured edge of absorption."]}, "run_times": {"this_property": ["Our DFT code, r²SCAN DFPT permittivity and Born charges with their ground state (33 atoms, 32 k-points, 32-point k-mesh for the density and further k-points of its own for the field's response): 36 s on 16 vCPUs (AMD EPYC).", "pydefect, image-charge correction: 1 s on 4 vCPUs (AMD EPYC).", "Its runs, timed or not, include those on its reference."]}}